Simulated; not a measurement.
{"formula": "Sr2LaWO6", "space_group": "P-1", "property": "electric field gradients and quadrupole couplings", "method": {"name": "r²SCAN+U (U = 3 eV on W)", "program": "dft", "known_error": "In our tests on 74 crystals, none a known magnet or with a U, 83 quadrupole couplings lay typically 10% from the measured ones, but small ones can be far off, and in four salts with nearly degenerate d orbitals Fe's Mössbauer splittings were mostly 1.6 to 3 times too large."}, "notes": ["The gradients are for atoms at rest. Vzz is the tensor's principal value of largest size. A coupling is the size of eQVzz/h, for the isotope's tabulated quadrupole moment Q (Stone, IAEA, INDC(NDS)-0833, 2021). A site's number counts its element's sites in the structure's order.", "Spin–orbit coupling is left out, which can move the gradients at and beside W. In our tests it moved some heavy elements' by next to nothing, and Bi's in Bi₂Se₃ by over half.", "We haven't compared a gradient at W1 and W2 with measurement, so the known error doesn't cover it.", "The gradients are those of the magnetic state, whose order, uneven filling of the orbitals or slight distortion can give a site a gradient or an asymmetry that the structure's symmetry forbids. Where it makes a site's atoms differ, the largest is given. An NQR line leaves out the hyperfine field of that order, which would split it.", "The remaining notes are on the crystal's structure and ground state.", "The gap in r²SCAN+U may be too narrow, but a U on Mo or W can also open a gap in a crystal that is really a metal.", "The magnetic orders were compared without spin–orbit coupling, which is strong on W, and can change which is lowest.", "r²SCAN+U can choose the wrong magnetic order, or give one to a crystal that really has none."], "caution": "Some of these results are doubtful; see the notes after them.", "structure": {"cell": {"a": 5.881, "b": 6.056, "c": 8.432, "alpha": 90.45, "beta": 90.82, "gamma": 89.92}, "sites": [["Sr", "2i", 0.011, 0.5451, 0.7623], ["Sr", "2i", 0.4854, 0.055, 0.7606], ["La", "1a", 0, 0, 0], ["La", "1h", 0.5, 0.5, 0.5], ["W", "1b", 0, 0, 0.5], ["W", "1e", 0.5, 0.5, 0], ["O", "2i", 0.1, 0.0364, 0.2844], ["O", "2i", 0.169, 0.264, 0.5606], ["O", "2i", 0.2141, 0.3154, 0.9589], ["O", "2i", 0.265, 0.8239, 0.5506], ["O", "2i", 0.3231, 0.7795, 0.9481], ["O", "2i", 0.4016, 0.5396, 0.2362]], "relaxed_in": "r²SCAN+U (U = 3 eV on W)", "starting_structure": "a calculated one from the Alexandria database"}, "values": {"sites": {"Sr1": {"Vzz_1e21_V_per_m2": -5.41, "asymmetry": 0.22, "isotope": "87Sr", "quadrupole_coupling_size_MHz": 39.9, "highest_NQR_line_MHz": 6.62}, "Sr2": {"Vzz_1e21_V_per_m2": -6.55, "asymmetry": 0.14, "isotope": "87Sr", "quadrupole_coupling_size_MHz": 48.3, "highest_NQR_line_MHz": 8.03}, "La1": {"Vzz_1e21_V_per_m2": 12.6, "asymmetry": 0.53, "Vzz_axis": "towards a neighbouring O", "isotope": "139La", "quadrupole_coupling_size_MHz": 62.6, "highest_NQR_line_MHz": 13.0}, "La2": {"Vzz_1e21_V_per_m2": -17.3, "asymmetry": 0.35, "Vzz_axis": "towards a neighbouring O", "isotope": "139La", "quadrupole_coupling_size_MHz": 86.3, "highest_NQR_line_MHz": 18.3}, "W1": {"Vzz_1e21_V_per_m2": -5.21, "asymmetry": 0.94}, "W2": {"Vzz_1e21_V_per_m2": -26.4, "asymmetry": 0.31}, "O1": {"Vzz_1e21_V_per_m2": 1.3, "asymmetry": 0.53, "isotope": "17O", "quadrupole_coupling_size_MHz": 0.807, "highest_NQR_line_MHz": 0.231}, "O2": {"Vzz_1e21_V_per_m2": -1.64, "asymmetry": 0.68, "isotope": "17O", "quadrupole_coupling_size_MHz": 1.01, "highest_NQR_line_MHz": 0.283}, "O3": {"Vzz_1e21_V_per_m2": -1.78, "asymmetry": 0.83, "isotope": "17O", "quadrupole_coupling_size_MHz": 1.1, "highest_NQR_line_MHz": 0.299}, "O4": {"Vzz_1e21_V_per_m2": -1.25, "asymmetry": 0.36, "isotope": "17O", "quadrupole_coupling_size_MHz": 0.774, "highest_NQR_line_MHz": 0.226}, "O5": {"Vzz_1e21_V_per_m2": -1.81, "asymmetry": 0.69, "isotope": "17O", "quadrupole_coupling_size_MHz": 1.12, "highest_NQR_line_MHz": 0.313}, "O6": {"Vzz_1e21_V_per_m2": 2.8, "asymmetry": 0.55, "isotope": "17O", "quadrupole_coupling_size_MHz": 1.73, "highest_NQR_line_MHz": 0.493}}}, "ground_state": {"method": "r²SCAN+U", "program": "dft", "energy_above_hull_meV_per_atom": 84, "magnetic_order": "antiferromagnetic"}, "notes_on_the_results": {"notes": ["Where the asymmetry is near 1, Vzz's sign and axis say little.", "The remaining notes are on the crystal's structure and ground state.", "The lowest calculated mixture of competing phases rests on the fitted energy of W, with which that metal's compounds are usually off by 0.1 eV for each of its atoms, and seldom by over 0.3. Alloys and other metal-rich compounds of W are left out in r²SCAN+U, and one of them might lower the mixture.", "The electrons with a U may settle in several states, and this is the lowest that a search found in this cell.", "The ground state's band edges weren't searched for again with spin–orbit coupling, so its gap with that may be too wide."]}, "run_times": {"this_property": ["r²SCAN+U single point with electric field gradients (40 atoms, 72 k-points, spin-polarised): 91 s on 16 vCPUs (AMD EPYC)."]}}